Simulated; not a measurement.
{"formula": "Ba9Ga4", "space_group": "I4/m", "property": "magnetic moments under pressure", "method": {"name": "r²SCAN, from cells of slightly less and more volume with the shape and atoms relaxed, at 0 K", "program": "dft", "known_error": "In our tests of r²SCAN on three strongly magnetic metals, the net moment's fall with pressure was within 12% of the measured one in two of them, but three times too small in YFe₂, and in 29 crystals whose d ln m/d ln V was 1 or more, another meta-GGA found no magnetic order in half, and typically differed by a factor of two in the rest."}, "caution": "Some of these results are doubtful; see the notes after them.", "structure": {"cell": {"a": 13.671, "c": 5.776}, "sites": [["Ba", "2a", 0, 0, 0], ["Ba", "8h", 0.1134, 0.3688, 0], ["Ba", "8h", 0.3129, 0.6161, 0], ["Ga", "8h", 0.0992, 0.7598, 0]], "relaxed_in": "r²SCAN", "starting_structure": "a guess, made by putting other elements into another crystal's structure, and relaxing or resizing it with learned potentials"}, "values": {"log_moment_slope_with_log_volume": 6.86, "hydrostatic_bulk_modulus_GPa": 16.4}, "ground_state": {"method": "r²SCAN", "program": "dft", "energy_above_hull_meV_per_atom": 23, "magnetic_order": "ferromagnetic", "kind_of_order_is_decided_in_this_method": false}, "notes_on_the_results": {"notes": ["With 2% less and more volume (steps of 0.02 in ln V), and the shape and atoms relaxed, in the same magnetic order, the pressure changes by +0.34 and −0.32 GPa, which is a bulk modulus of 16.4 GPa. Each 1% of volume changes a by 0.36% and c by 0.27%.", "The integral of the spin density's size, which is 0.21 μB per atom, changes by −14.44% when squeezed and by +13.00% when stretched, so d ln m/d ln V is 6.86. The net moment changes by −0.338 and +0.302 μB per formula unit.", "Its elastic constants didn't settle whether the structure is mechanically stable, and these results are for it with its symmetry kept.", "The remaining notes are on the crystal's structure and ground state.", "The magnetic order is undecided, since the lowest states are too close to rank with confidence. DFT often gives a metal weak moments that the real one lacks, so this one's may not be real."]}, "run_times": {"this_property": ["r²SCAN relaxation in a fixed cell, 7 runs (13 atoms, 160 k-points, spin-polarised): from 25 s (1 step) to 2.2 min (3 steps) on 16 vCPUs, summing to 9.8 min."]}}